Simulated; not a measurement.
{"formula": "Hf2Ag3Au", "space_group": "P4mm", "property": "Mössbauer parameters", "of": {"nucleus": "197Au"}, "method": {"name": "r²SCAN", "program": "dft", "known_error": "Those of linear gold(I) were 11 to 38% too small, and those of square-planar gold(III) up to 1.9 mm/s off, most of all where the measured one is near zero. These runs use the DFT code's usual PAW data, as the ground state did."}, "notes": ["The hyperfine field rests on the calculated magnetic order, leaves out its orbital and dipolar parts, which can be as large, and isn't given as a value. It has hardly been tested at this nucleus, and may be several times off.", "Spin–orbit coupling is left out, which can move the gradients at and beside Hf and Au. In our tests it moved some heavy elements' by next to nothing, and Bi's in Bi₂Se₃ by over half.", "The gradients are those of the magnetic state, whose order, uneven filling of the orbitals or slight distortion can give a site a gradient or an asymmetry that the structure's symmetry forbids.", "The line was fitted to shifts from −1.47 to +2.45 mm/s, so one outside that range may be further off."], "caution": "The crystal's structure or ground state is in some doubt; see the notes after the results.", "structure": {"cell": {"a": 3.523, "c": 8.887}, "sites": [["Hf", "1a", 0, 0, 0], ["Hf", "1b", 0.5, 0.5, 0.4936], ["Ag", "1a", 0, 0, 0.327], ["Ag", "1a", 0, 0, 0.6675], ["Ag", "1b", 0.5, 0.5, 0.8228], ["Au", "1b", 0.5, 0.5, 0.1626]], "relaxed_in": "r²SCAN", "starting_structure": "a calculated one from the Open Quantum Materials Database"}, "values": {"sites": {"Au": {"isomer_shift_mm_per_s": null, "quadrupole_splitting_mm_per_s": -0.72, "Vzz_1e21_V_per_m2": -6.8, "asymmetry": 0, "Vzz_axis": "along c (along its bonds to Ag and Hf)", "contact_hyperfine_field_T": null}}}, "ground_state": {"method": "r²SCAN", "program": "dft", "energy_above_hull_meV_per_atom": 84, "magnetic_order": "antiferromagnetic", "kind_of_order_is_decided_in_this_method": false}, "notes_on_the_results": {"notes": ["The parameters are for atoms at rest. Velocities are for the γ ray of 77.3 keV. The splitting has the sign of eQVzz, for the ground level's tabulated quadrupole moment Q of +547 mb (Stone, IAEA, INDC(NDS)-0833, 2021).", "At Au the isomer shift comes out as +4.80 mm/s.", "At Au the calculation gives a contact hyperfine field of size 12.7 T.", "The isomer shift is against a source in Pt, from the density at the nucleus by a straight line that is fitted to the measured shifts of 12 sites. It misses those by nearly a fifth of their range, so the shift isn't given as a value.", "The remaining notes are on the crystal's structure and ground state.", "The magnetic order is undecided, since the lowest states are too close to rank with confidence. DFT often gives a metal weak moments that the real one lacks, so this one's may not be real."]}, "run_times": {"this_property": ["r²SCAN single point with electric field gradients (12 atoms, 900 k-points, spin-polarised): 1.9 min on 16 vCPUs (Intel Xeon).", "r²SCAN single point with electric field gradients on a coarser k-mesh as a check (12 atoms, 392 k-points, spin-polarised): 4.0 min on 4 vCPUs (Intel Xeon).", "Together these used 46 vCPU-minutes."]}}